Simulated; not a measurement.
{"series": "Ions by the loss of Et from TeEtX, in the gas", "what_changes": "the ligand X", "about": "These values are gathered from the members' own records, and the series may have further members that aren't given here. A pair of members is compared in the methods that have both. The methods disagree on it if two put it in opposite orders, each by more than any stated margin, and it's otherwise too close to tell if one is within that margin. Signs are counted likewise. A percentage is null where the mean size is within the margin. Agreement between methods doesn't show that they're right.", "quantities": [{"quantity": "the threshold at 0 K of dissociative attachment, with the electron on what is lost, in eV", "methods_and_checks": ["A threshold is the least energy that an electron has to bring for the parts at rest, with no barrier or resonance calculated, and a negative one means that the step gives out energy. Single points in PySCF, in a triple-zeta basis with diffuse functions (quadruple zeta for CCSD(T)), on ωB97X-D3(BJ) structures, with a shared spin–orbit shift and, unless the value is vertical, zero-point energy. A member may never have been made. Each ion has the lowest form that any start reached. Other isomers weren't searched for, and may lie lower. Thresholds of attachment aren't checked against measurements."], "members": [{"member": "e⁻ + TeHEt → TeH + C2H5⁻ (X = H)", "ωB97M-V": 2.34, "PBE0-D3(BJ)": 2.49, "r²SCAN-D4": 2.37, "B2GP-PLYP-D3(BJ)": 2.43, "CCSD(T)": 2.35}, {"member": "e⁻ + TeEt2 → TeEt + C2H5⁻ (X = Et)", "ωB97M-V": 2.35, "PBE0-D3(BJ)": 2.49, "r²SCAN-D4": 2.37, "B2GP-PLYP-D3(BJ)": 2.43, "CCSD(T)": 2.38}, {"member": "e⁻ + TeEtF → TeF + C2H5⁻ (X = F)", "ωB97M-V": 2.45, "PBE0-D3(BJ)": 2.6, "r²SCAN-D4": 2.49, "B2GP-PLYP-D3(BJ)": 2.53, "CCSD(T)": 2.46}, {"member": "e⁻ + TeEtCl → TeCl + C2H5⁻ (X = Cl)", "ωB97M-V": 2.4, "PBE0-D3(BJ)": 2.53, "r²SCAN-D4": 2.41, "B2GP-PLYP-D3(BJ)": 2.49, "CCSD(T)": 2.41}], "agreement": {"margin": 0.05, "all methods": {"on_each_member's_sign": {"agree": 4, "disagree": 0}, "on_each_pair's_order": {"agree": 2, "disagree": 0, "too_close_to_tell": 4}}, "PBE0-D3(BJ) against ωB97M-V": {"on_each_member's_sign": {"agree": 4, "disagree": 0}, "on_each_pair's_order": {"agree": 2, "disagree": 0, "too_close_to_tell": 4}, "mean_difference": 0.143, "mean_absolute_difference_as_percent_of_the_mean_size": 6.0, "mean_absolute_difference_in_changes_between_members_as_percent_of_their_mean_size": 18.4}, "r²SCAN-D4 against ωB97M-V": {"on_each_member's_sign": {"agree": 4, "disagree": 0}, "on_each_pair's_order": {"agree": 2, "disagree": 0, "too_close_to_tell": 4}, "mean_difference": 0.025, "mean_absolute_difference_as_percent_of_the_mean_size": 1.0, "mean_absolute_difference_in_changes_between_members_as_percent_of_their_mean_size": 26.3}, "B2GP-PLYP-D3(BJ) against ωB97M-V": {"on_each_member's_sign": {"agree": 4, "disagree": 0}, "on_each_pair's_order": {"agree": 3, "disagree": 0, "too_close_to_tell": 3}, "mean_difference": 0.085, "mean_absolute_difference_as_percent_of_the_mean_size": 3.6, "mean_absolute_difference_in_changes_between_members_as_percent_of_their_mean_size": 10.5}, "CCSD(T) against ωB97M-V": {"on_each_member's_sign": {"agree": 4, "disagree": 0}, "on_each_pair's_order": {"agree": 3, "disagree": 0, "too_close_to_tell": 3}, "mean_difference": 0.015, "mean_absolute_difference_as_percent_of_the_mean_size": 0.6, "mean_absolute_difference_in_changes_between_members_as_percent_of_their_mean_size": 15.8}}}, {"quantity": "the threshold at 0 K of dissociative ionisation, in eV", "methods_and_checks": ["A threshold is the least energy that an electron has to bring for the parts at rest, with no barrier or resonance calculated, and a negative one means that the step gives out energy. Single points in PySCF, in a triple-zeta basis with diffuse functions (quadruple zeta for CCSD(T)), on ωB97X-D3(BJ) structures, with a shared spin–orbit shift and, unless the value is vertical, zero-point energy. A member may never have been made. Each ion has the lowest form that any start reached. Other isomers weren't searched for, and may lie lower. The check that follows covers only the members that are marked as within it. On 16 measured thresholds of dissociative ionisation (of halomethanes, three hydrides and three carbonyls), ωB97M-V is off by a mean of 0.25 eV (2.1%), which passes the limit of 3% that was set beforehand, as do its trends."], "members": [{"member": "e⁻ + TeHEt → TeH⁺ + C2H5 + 2 e⁻ (X = H)", "ωB97M-V": 11.16, "PBE0-D3(BJ)": 11.16, "r²SCAN-D4": 10.99, "B2GP-PLYP-D3(BJ)": 11.07, "CCSD(T)": 11.12}, {"member": "e⁻ + TeEtF → TeF⁺ + C2H5 + 2 e⁻ (X = F)", "ωB97M-V": 11.4, "PBE0-D3(BJ)": 11.36, "r²SCAN-D4": 11.15, "B2GP-PLYP-D3(BJ)": 11.3, "CCSD(T)": 11.36}, {"member": "e⁻ + TeEtCl → TeCl⁺ + C2H5 + 2 e⁻ (X = Cl)", "ωB97M-V": 11.04, "PBE0-D3(BJ)": 10.98, "r²SCAN-D4": 10.75, "B2GP-PLYP-D3(BJ)": 10.96, "CCSD(T)": 11.03}], "agreement": {"margin": 0.05, "all methods": {"on_each_member's_sign": {"agree": 3, "disagree": 0}, "on_each_pair's_order": {"agree": 3, "disagree": 0}}, "PBE0-D3(BJ) against ωB97M-V": {"on_each_member's_sign": {"agree": 3, "disagree": 0}, "on_each_pair's_order": {"agree": 3, "disagree": 0}, "mean_difference": -0.0333, "mean_absolute_difference_as_percent_of_the_mean_size": 0.3, "mean_absolute_difference_in_changes_between_members_as_percent_of_their_mean_size": 16.7}, "r²SCAN-D4 against ωB97M-V": {"on_each_member's_sign": {"agree": 3, "disagree": 0}, "on_each_pair's_order": {"agree": 3, "disagree": 0}, "mean_difference": -0.237, "mean_absolute_difference_as_percent_of_the_mean_size": 2.1, "mean_absolute_difference_in_changes_between_members_as_percent_of_their_mean_size": 33.3}, "B2GP-PLYP-D3(BJ) against ωB97M-V": {"on_each_member's_sign": {"agree": 3, "disagree": 0}, "on_each_pair's_order": {"agree": 3, "disagree": 0}, "mean_difference": -0.09, "mean_absolute_difference_as_percent_of_the_mean_size": 0.8, "mean_absolute_difference_in_changes_between_members_as_percent_of_their_mean_size": 5.6}, "CCSD(T) against ωB97M-V": {"on_each_member's_sign": {"agree": 3, "disagree": 0}, "on_each_pair's_order": {"agree": 3, "disagree": 0}, "mean_difference": -0.03, "mean_absolute_difference_as_percent_of_the_mean_size": 0.3, "mean_absolute_difference_in_changes_between_members_as_percent_of_their_mean_size": 8.3}}}, {"quantity": "the threshold at 0 K of dissociative attachment, with the electron on what remains, in eV", "methods_and_checks": ["A threshold is the least energy that an electron has to bring for the parts at rest, with no barrier or resonance calculated, and a negative one means that the step gives out energy. Single points in PySCF, in a triple-zeta basis with diffuse functions (quadruple zeta for CCSD(T)), on ωB97X-D3(BJ) structures, with a shared spin–orbit shift and, unless the value is vertical, zero-point energy. A member may never have been made. Each ion has the lowest form that any start reached. Other isomers weren't searched for, and may lie lower. Thresholds of attachment aren't checked against measurements."], "members": [{"member": "e⁻ + TeHEt → TeH⁻ + C2H5 (X = H)", "ωB97M-V": 0.13, "PBE0-D3(BJ)": 0.12, "r²SCAN-D4": -0.06, "B2GP-PLYP-D3(BJ)": 0.15, "CCSD(T)": 0.12}, {"member": "e⁻ + TeEtF → TeF⁻ + C2H5 (X = F)", "ωB97M-V": 0.1, "PBE0-D3(BJ)": 0.12, "r²SCAN-D4": -0.02, "B2GP-PLYP-D3(BJ)": 0.12, "CCSD(T)": 0.11}, {"member": "e⁻ + TeEtCl → TeCl⁻ + C2H5 (X = Cl)", "ωB97M-V": -0.15, "PBE0-D3(BJ)": -0.12, "r²SCAN-D4": -0.27, "B2GP-PLYP-D3(BJ)": -0.12, "CCSD(T)": -0.14}], "agreement": {"margin": 0.05, "all methods": {"on_each_member's_sign": {"agree": 1, "disagree": 1, "too_close_to_tell": 1}, "on_each_pair's_order": {"agree": 2, "disagree": 0, "too_close_to_tell": 1}}, "PBE0-D3(BJ) against ωB97M-V": {"on_each_member's_sign": {"agree": 3, "disagree": 0}, "on_each_pair's_order": {"agree": 2, "disagree": 0, "too_close_to_tell": 1}, "mean_difference": 0.0133, "mean_absolute_difference_as_percent_of_the_mean_size": 15.8, "mean_absolute_difference_in_changes_between_members_as_percent_of_their_mean_size": 14.3}, "r²SCAN-D4 against ωB97M-V": {"on_each_member's_sign": {"agree": 1, "disagree": 1, "too_close_to_tell": 1}, "on_each_pair's_order": {"agree": 2, "disagree": 0, "too_close_to_tell": 1}, "mean_difference": -0.143, "mean_absolute_difference_as_percent_of_the_mean_size": 113.2, "mean_absolute_difference_in_changes_between_members_as_percent_of_their_mean_size": 25.0}, "B2GP-PLYP-D3(BJ) against ωB97M-V": {"on_each_member's_sign": {"agree": 3, "disagree": 0}, "on_each_pair's_order": {"agree": 2, "disagree": 0, "too_close_to_tell": 1}, "mean_difference": 0.0233, "mean_absolute_difference_as_percent_of_the_mean_size": 18.4, "mean_absolute_difference_in_changes_between_members_as_percent_of_their_mean_size": 3.6}, "CCSD(T) against ωB97M-V": {"on_each_member's_sign": {"agree": 3, "disagree": 0}, "on_each_pair's_order": {"agree": 2, "disagree": 0, "too_close_to_tell": 1}, "mean_difference": 0.00333, "mean_absolute_difference_as_percent_of_the_mean_size": 7.9, "mean_absolute_difference_in_changes_between_members_as_percent_of_their_mean_size": 7.1}}}]}